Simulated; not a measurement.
{"formula": "Pd6Au5Sn", "space_group": "Immm", "property": "plasma frequency and Fermi velocity", "method": {"name": "r²SCAN", "program": "The DFT code and BoltzTraP2 26.3.1", "known_error": "In our tests on 28 metals, its plasma frequencies missed the measured ones by 13% in the median and were mostly too high, most of all in the magnets Fe and FeSn, at 1.7 and 2.6 times the measured."}, "notes": ["BoltzTraP2 interpolated the bands from 9024 irreducible k-points. The sums over the Fermi surface are at 300 K, without spin–orbit coupling. The plasma frequency is Drude's, unscreened. All electrons are taken to have one mean free path λ, which isn't calculated. Correlations that make electrons heavier are left out."], "structure": {"cell": {"a": 4.285, "b": 7.219, "c": 12.727}, "sites": [["Pd", "4g", 0, 0.2649, 0], ["Pd", "8l", 0, 0.2422, 0.3378], ["Au", "2b", 0, 0.5, 0.5], ["Au", "4i", 0, 0, 0.163], ["Au", "4j", 0.5, 0, 0.3225], ["Sn", "2c", 0.5, 0.5, 0]], "relaxed_in": "r²SCAN", "starting_structure": "a calculated one from the Alexandria database"}, "values": {"plasma_frequency_eV": 5.46, "rms_fermi_velocity_1e5_m_per_s": 8.56, "resistivity_times_mean_free_path_1e-16_ohm_m2": 14.6, "lowest_plasma_frequency_eV": 5.18, "highest_plasma_frequency_eV": 5.96, "resistivity_times_mean_free_path_along_best_axis_1e-16_ohm_m2": 12.4, "resistivity_times_mean_free_path_along_worst_axis_1e-16_ohm_m2": 16.0}, "ground_state": {"method": "r²SCAN", "program": "dft", "energy_above_hull_meV_per_atom": 5, "magnetic_order": "none"}, "notes_on_the_results": {"notes": ["The plasma frequency is 5.96 eV along b, 5.21 along c and 5.18 along a, with a root mean square of 5.46. On their own k-mesh, these sums have 0.26 states per eV and atom at the Fermi level.", "The resistivity times λ is 12.4 × 10⁻¹⁶ Ω m² along b, 15.8 along a and 16.0 along c, with a harmonic mean of 14.6."]}, "run_times": {"this_property": ["r²SCAN single point with band energies, 26 runs (12 atoms, 243 k-points): from 16 s (bands at 77 k-points) to 78 s (bands at 821 k-points) on 16 vCPUs, summing to 14 min.", "BoltzTraP2, band interpolation and Boltzmann transport, 4 runs (12 atoms, 6 bands): from 7 s (77 irreducible k-points) to 15 s (1,272 irreducible k-points) on 4 vCPUs (AMD EPYC), summing to 40 s.", "BoltzTraP2, band interpolation and Boltzmann transport, 2 runs (12 atoms, 6 bands): 41 s (3,449 irreducible k-points) and 4.2 min (9,024 irreducible k-points) on 32 vCPUs.", "Together these used 6.5 vCPU-hours."]}}